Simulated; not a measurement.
{"material": "P6₃/mmc AuSn(0001) on Fm-3m Ag(111)", "family": "joints between two conductors", "design": {"substrate": "Ag", "film": "AuSn", "fit": 1}, "method": "One abrupt interface between two stoichiometric slabs in vacuum, at 0 K, with the film strained to the substrate. Indices are on the axes of each space group's standard setting. Each crystal was relaxed beforehand in r²SCAN+rVV10 in VASP. The learned potential PET-MAD ranked its faces and endings, and with D3 chose the arrangement, and but for magnetic metals and some other magnets set the film's thinning and inner displacements and each slab's far face, which DFT holds as they are. r²SCAN+rVV10 in our DFT code (PAW, 480 eV, dipole correction) relaxed up to 6 Å on each side of the interface, and the same atoms of each slab alone, for up to three pairs of endings. The values are those of the pair with the highest work of separation less the cost of its two cuts, which is the potential's less what the bare slabs gain in DFT.", "check_against_measurements": {"summary": "The works were compared with published values for 30 pairs. The 6 pairs of solid elements, whose values rest on estimated surface energies, were 0.27 J/m² off (root mean square), but the 24 of a metal on a carbide, nitride or boride, mostly measured as liquid drops and then raised by 28% (the median by which the solid metals' calculated surface energies exceed their liquids' measured surface tensions), were 1.3 J/m² too high on average, and their differences hardly beat predicting none (1.15 against 1.26 J/m²). The work functions of 41 faces, nearly all of elements, were 0.31 eV off, and 0.11 eV too low on average. Works between other compounds, and the distance, are unchecked. About a fifth of the library was added after this comparison: most of its magnets, ordered alloys and semimetals, every crystal of over 24 atoms, and those with Pr, Nd or a noble gas.", "properties": {"work of separation": {"bar": "missed, with an error in a change of 1.18 J/m², against a bar of 0.45 and 1.44 for predicting no change", "least_change_taken_as_resolved": "1.45 J/m²"}, "contact potential": {"bar": "missed, with an error in a change of 0.41 eV, against a bar of 0.30 and 0.82 for predicting no change", "least_change_taken_as_resolved": "0.45 eV"}}}, "warnings": ["Nothing tests how far the two crystals would react in time, or whether this interface could be grown. Other faces, endings or oxygen contents can give very different values."], "caution": "Some of these results are doubtful; see the notes after them.", "substrate": {"formula": "Ag", "space_group": "Fm-3m", "lattice_lengths_A": [4.083, 4.083, 4.083], "face": "(111)", "cells_in_the_ending": 1, "outer_planes_before_relaxing": "Ag, Ag at 2.4 Å", "bare_work_function_eV": 4.46}, "film": {"formula": "AuSn", "space_group": "P6_3/mmc", "lattice_lengths_A": [4.334, 4.334, 5.586], "face": "(0001)", "cells_in_the_ending": 1, "outer_planes_before_relaxing": "Au, Sn at 1.4 Å, Au at 2.8 Å", "on_the_relaxed_bare_face": "each element's outermost atom lies at a depth of 0.0 Å for Sn and 0.9 Å for Au", "note": "The lattice lengths are the unstrained crystal's, and the bare levels the strained film's.", "bare_work_function_eV": 4.11}, "fit": "4 cells of AuSn(0001) on 9 of Ag(111), with [1-210] along [10-1], in 65.0 Å² and 85 atoms; the film is strained by −0.1% and −0.1% in the plane and +0.4% along its normal", "values": {"work_of_separation_J_per_m2": 1.43, "shortest_distance_across_A": 2.63, "contact_potential_eV": -0.35}, "standard_errors": {}, "definitions": {"work_of_separation_J_per_m2": "The energy to part the interface into two relaxed slabs, with the film still strained.", "shortest_distance_across_A": "The shortest distance between an atom of the substrate and one of the film.", "contact_potential_eV": "The film's work function less the substrate's, on the bare faces that join."}, "search": ["the learned potential PET-MAD, with D3's dispersion, relaxed 32 placings of 2 pairs of endings, and has a work of separation of 2.13 J/m² for this one", "AuSn ends, before relaxing and in one cell of its face, in Au, Sn at 1.4 Å, Au at 2.8 Å"], "other_endings": ["in the same DFT with AuSn ending in Sn, Au at 1.4 Å, Sn at 2.8 Å, which ranks 0.64 J/m² behind: contact potential −0.10 eV and work of separation 1.53 J/m², with a bare work function of 4.36 eV for AuSn and Sn–Ag nearest across (its joined cell's furthest atom, of Sn, moved 0.28 Å)"], "bonding": "shortest distance across 2.63 Å (Au–Ag, the film's atom first); contacts within 1.17 times their covalent radii and 0.7 Å of both atoms' shortest: Au–Ag 18.5 per nm² at 2.63–2.95 Å", "structure": {"cell_A": [[8.661, 0.0, 0.0], [-4.33, 7.5, 0.0], [0.0, 0.0, 38.4]], "symbols": "Ag Ag Ag Ag Ag Ag Ag Ag Ag Ag Ag Ag Ag Ag Ag Ag Ag Ag Ag Ag Ag Ag Ag Ag Ag Ag Ag Ag Ag Ag Ag Ag Ag Ag Ag Ag Ag Ag Ag Ag Ag Ag Ag Ag Ag Sn Au Sn Au Sn Au Sn Au Sn Au Sn Au Sn Au Sn Au Sn Au Sn Au Sn Au Sn Au Sn Au Sn Au Sn Au Sn Au Sn Au Sn Au Sn Au Sn Au", "substrate_atoms": 45, "positions_from_the_learned_potential_A": [[0.0, 1.67, 7.17], [4.33, 7.5, 9.53], [1.44, 0.83, 11.88], [0.02, 1.68, 14.15], [8.61, 0.04, 16.39], [-1.44, 4.17, 7.17], [7.22, 2.5, 9.53], [0.0, 3.33, 11.88], [-1.45, 4.2, 14.24], [7.22, 2.45, 16.4], [-2.89, 6.67, 7.17], [5.77, 5.0, 9.53], [-1.44, 5.83, 11.88], [-2.87, 6.65, 14.23], [5.76, 5.0, 16.69], [2.89, 1.67, 7.17], [-1.44, 7.5, 9.53], [4.33, 0.83, 11.88], [2.89, 1.66, 14.29], [-1.5, 7.5, 16.77], [1.44, 4.17, 7.17], [1.44, 2.5, 9.53], [2.89, 3.33, 11.88], [1.43, 4.18, 14.29], [1.39, 2.48, 16.58], [0.0, 6.67, 7.17], [0.0, 5.0, 9.53], [1.44, 5.83, 11.88], [-0.03, 6.65, 14.27], [-0.02, 4.97, 16.8], [5.78, 1.67, 7.17], [1.44, 7.5, 9.53], [7.22, 0.83, 11.88], [5.74, 1.67, 14.18], [5.79, 0.02, 16.47], [4.33, 4.17, 7.17], [4.33, 2.5, 9.53], [5.77, 3.33, 11.88], [4.32, 4.16, 14.29], [4.37, 2.47, 16.71], [2.89, 6.67, 7.17], [2.89, 5.0, 9.53], [4.33, 5.83, 11.88], [2.86, 6.64, 14.18], [2.88, 5.07, 16.68], [-1.64, 5.76, 31.23], [-3.8, 7.01, 30.04], [2.69, 0.76, 28.59], [-3.8, 7.02, 27.16], [-1.64, 5.77, 25.75], [-3.8, 7.02, 24.35], [2.69, 0.78, 22.95], [-3.85, 7.07, 21.56], [-1.61, 5.77, 20.39], [-3.6, 6.79, 18.79], [4.86, 2.01, 31.23], [2.69, 3.26, 30.04], [4.86, 4.51, 28.59], [2.69, 3.26, 27.16], [4.86, 2.02, 25.75], [2.69, 3.27, 24.35], [4.86, 4.51, 22.95], [2.68, 3.26, 21.56], [4.89, 2.01, 20.06], [2.73, 3.29, 18.82], [2.69, 5.76, 31.23], [0.53, 7.01, 30.04], [7.02, 0.76, 28.59], [0.53, 7.02, 27.16], [2.69, 5.77, 25.75], [0.53, 7.02, 24.35], [7.04, 0.77, 22.97], [0.59, 7.06, 21.59], [2.69, 5.8, 20.06], [0.36, 6.93, 18.82], [0.53, 2.01, 31.23], [-1.64, 3.26, 30.04], [0.53, 4.51, 28.59], [-1.64, 3.26, 27.16], [0.53, 2.02, 25.75], [-1.64, 3.27, 24.35], [0.54, 4.5, 22.94], [-1.6, 3.19, 21.56], [0.48, 1.97, 19.88], [-1.7, 3.54, 18.8]], "relaxed_positions_A": [[0.0, 1.67, 7.17], [4.33, 7.5, 9.53], [1.44, 0.83, 11.88], [0.03, 1.67, 14.13], [8.62, 0.02, 16.36], [-1.44, 4.17, 7.17], [7.22, 2.5, 9.53], [0.0, 3.33, 11.88], [-1.43, 4.18, 14.23], [7.23, 2.43, 16.38], [-2.89, 6.67, 7.17], [5.77, 5.0, 9.53], [-1.44, 5.83, 11.88], [-2.85, 6.64, 14.22], [5.77, 4.98, 16.69], [2.89, 1.67, 7.17], [-1.44, 7.5, 9.53], [4.33, 0.83, 11.88], [2.91, 1.64, 14.28], [-1.48, 7.49, 16.75], [1.44, 4.17, 7.17], [1.44, 2.5, 9.53], [2.89, 3.33, 11.88], [1.45, 4.17, 14.27], [1.39, 2.45, 16.55], [0.0, 6.67, 7.17], [0.0, 5.0, 9.53], [1.44, 5.83, 11.88], [-0.02, 6.63, 14.25], [0.0, 4.95, 16.8], [5.78, 1.67, 7.17], [1.44, 7.5, 9.53], [7.22, 0.83, 11.88], [5.75, 1.66, 14.16], [5.81, -0.0, 16.42], [4.33, 4.17, 7.17], [4.33, 2.5, 9.53], [5.77, 3.33, 11.88], [4.34, 4.15, 14.28], [4.38, 2.46, 16.69], [2.89, 6.67, 7.17], [2.89, 5.0, 9.53], [4.33, 5.83, 11.88], [2.88, 6.62, 14.15], [2.89, 5.05, 16.66], [-1.59, 5.76, 31.15], [-3.76, 7.01, 29.96], [2.74, 0.76, 28.51], [-3.75, 7.02, 27.08], [-1.59, 5.77, 25.67], [-3.75, 7.02, 24.27], [2.76, 0.77, 22.81], [-3.8, 7.05, 21.49], [-1.56, 5.78, 20.36], [-3.53, 6.83, 18.76], [4.9, 2.01, 31.15], [2.74, 3.26, 29.96], [4.91, 4.51, 28.51], [2.74, 3.27, 27.08], [4.91, 2.02, 25.67], [2.74, 3.27, 24.27], [4.92, 4.5, 22.81], [2.73, 3.26, 21.48], [4.93, 2.02, 19.95], [2.71, 3.28, 18.76], [2.74, 5.76, 31.15], [0.57, 7.01, 29.96], [7.07, 0.76, 28.51], [0.58, 7.02, 27.08], [2.74, 5.77, 25.67], [0.58, 7.02, 24.27], [7.11, 0.76, 22.84], [0.66, 7.07, 21.5], [2.75, 5.8, 19.97], [0.39, 6.94, 18.78], [0.57, 2.01, 31.15], [-1.59, 3.26, 29.96], [0.58, 4.51, 28.51], [-1.59, 3.27, 27.08], [0.58, 2.02, 25.67], [-1.59, 3.27, 24.27], [0.61, 4.5, 22.82], [-1.58, 3.19, 21.49], [0.53, 1.97, 19.91], [-1.64, 3.55, 18.76]], "largest_force_eV_per_A": 0.016}, "notes_on_the_results": {"warnings": ["Alone, the slab of AuSn has rearranged, moving an atom of Au by 2.9 Å. Its bare levels are that slab's, and the work is measured against it."]}, "run_times": ["structure search with the learned potential PET-MAD and D3 (85 atoms): 104 s on 16 vCPUs (Intel Xeon).", "r²SCAN+rVV10 relaxation of a slab in our DFT code, 5 runs (40 to 85 atoms): 32 to 185 s each on 16 vCPUs (AMD EPYC).", "r²SCAN+rVV10 single point of a slab in our DFT code, 5 runs (40 to 85 atoms): 29 to 201 s each on 16 vCPUs (AMD EPYC, Intel Xeon)."]}